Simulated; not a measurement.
{"formula": "Y2MnTe4", "space_group": "Fd-3m", "property": "infrared spectrum", "method": {"name": "r²SCAN+rVV10, from the harmonic vibrations at Γ and the Born charges, with those charges from Berry phases, and with the electronic permittivity in PBEsol+U (U = 3.9 eV on Mn)", "program": "dft", "known_error": "In our tests of r²SCAN on 200 measured infrared and Raman lines of 41 crystals, half of the frequencies were within 1.6% and nine in ten within 7%, soft ones worst, but no intensity was compared with a measurement; none of those tests was on a magnet."}, "notes": ["By symmetry, the optical modes are A1g + Eg + 3T2g, seen in Raman spectra alone; 4T1u, seen in infrared spectra alone; and 2A2u + 2Eu + T1g + 2T2u, seen in neither.", "Only a few kinds of bond are examined in naming a mode's motion, so it may also stretch others.", "The magnetic order has less symmetry than the atoms, and the modes are averaged over its domains, so any splitting that it causes is left out.", "The lines are at their harmonic, transverse frequencies. Stability away from Γ wasn't calculated. Intensities are areas, averaged over directions and for a mole of the formula as it's written. A relative one has the largest as 100, and is null where symmetry forbids the line. Only the main shares of the kinetic energy are given.", "The values leave out spin–orbit coupling.", "The remaining notes are on the crystal's structure and ground state.", "Without a U, the gap in r²SCAN+rVV10 of a compound with moments on an open d shell can be several times too narrow.", "With spin–orbit coupling a gap in r²SCAN+rVV10 is usually too narrow, so it needn't be nearer the real one than the gap without.", "r²SCAN+rVV10 can choose the wrong magnetic order, or give one to a crystal that really has none."], "caution": "Some of these results are doubtful; see the notes after them.", "values": {"infrared_active_lines": 4, "strongest_line_cm-1": 135, "its_intensity_km_per_mol": 1022, "total_intensity_km_per_mol": 1839, "highest_polar_longitudinal_frequency_cm-1": 205, "lines": [{"frequency_cm-1": 41, "symmetry": "T2u", "relative_intensity": null, "raman_active": false, "kinetic_energy": "Te 68%, Y 32%", "motion": "turns MnTe₄ groups"}, {"frequency_cm-1": 55, "symmetry": "T1u", "relative_intensity": 1, "raman_active": false, "kinetic_energy": "Te 65%, Y 18%, Mn 17%", "motion": "bends MnTe₄ groups"}, {"frequency_cm-1": 62, "symmetry": "Eu", "relative_intensity": null, "raman_active": false, "kinetic_energy": "Te 64%, Y 36%", "motion": "bends MnTe₄ groups"}, {"frequency_cm-1": 88, "symmetry": "T1g", "relative_intensity": null, "raman_active": false, "kinetic_energy": "Te 100%", "motion": "turns MnTe₄ groups"}, {"frequency_cm-1": 88, "symmetry": "Eg", "relative_intensity": null, "raman_active": true, "kinetic_energy": "Te 100%", "motion": "bends MnTe₄ groups"}, {"frequency_cm-1": 88, "symmetry": "T2g", "relative_intensity": null, "raman_active": true, "kinetic_energy": "Te 70%, Mn 30%", "motion": "shifts MnTe₄ groups"}, {"frequency_cm-1": 110, "symmetry": "T2g", "relative_intensity": null, "raman_active": true, "kinetic_energy": "Te 97%", "motion": "bends MnTe₄ groups"}, {"frequency_cm-1": 122, "symmetry": "A2u", "relative_intensity": null, "raman_active": false, "kinetic_energy": "Te 81%, Y 19%", "motion": "stretches Mn–Te symmetrically"}, {"frequency_cm-1": 135, "symmetry": "T1u", "relative_intensity": 100, "raman_active": false, "kinetic_energy": "Y 76%, Te 24%", "motion": "stretches Y–Te"}, {"frequency_cm-1": 138, "symmetry": "T2u", "relative_intensity": null, "raman_active": false, "kinetic_energy": "Y 68%, Te 32%", "motion": "stretches Y–Te"}, {"frequency_cm-1": 145, "symmetry": "Eu", "relative_intensity": null, "raman_active": false, "kinetic_energy": "Y 64%, Te 36%", "motion": "stretches Y–Te"}, {"frequency_cm-1": 148, "symmetry": "A1g", "relative_intensity": null, "raman_active": true, "kinetic_energy": "Te 100%", "motion": "stretches Mn–Te symmetrically"}, {"frequency_cm-1": 175, "symmetry": "T1u", "relative_intensity": 60, "raman_active": false, "kinetic_energy": "Mn 72%, Te 27%", "motion": "stretches Mn–Te antisymmetrically"}, {"frequency_cm-1": 180, "symmetry": "T2g", "relative_intensity": null, "raman_active": true, "kinetic_energy": "Mn 67%, Te 33%", "motion": "stretches Mn–Te antisymmetrically"}, {"frequency_cm-1": 186, "symmetry": "T1u", "relative_intensity": 19, "raman_active": false, "kinetic_energy": "Y 82%", "motion": "stretches Y–Te"}, {"frequency_cm-1": 199, "symmetry": "A2u", "relative_intensity": null, "raman_active": false, "kinetic_energy": "Y 81%, Te 19%", "motion": "stretches Y–Te"}]}, "structure": {"origin_choice": 2, "cell": {"a": 12.391}, "sites": [["Y", "16c", 0, 0, 0], ["Mn", "8b", 0.375, 0.375, 0.375], ["Te", "32e", 0.2476, 0.2476, 0.2476]], "relaxed_in": "r²SCAN+rVV10", "starting_structure": "a calculated one from the Alexandria database"}, "ground_state": {"method": "r²SCAN+rVV10", "program": "dft", "energy_above_hull_meV_per_atom": 28, "magnetic_order": "antiferromagnetic"}, "notes_on_the_results": {"notes": ["HSE06 gave no electronic permittivity. One of its runs stopped before its end. So PBEsol stood in for HSE06, with a U of 3.9 eV on Mn. In our tests PBEsol+U's value was 8 to 34% above HSE06's in seven magnets, and 81% in one with a narrow gap, so it doesn't compare well with another crystal's in HSE06.", "The Born charges, as means over directions and each element's atoms, are 3.70 for Y, 2.51 for Mn and −2.48 for Te. A flat surface's strongest phonon polariton, at which the permittivity is −1, lies at 202 cm⁻¹, and most of its motion is that of lines of higher frequency than the one at 135 cm⁻¹.", "The remaining notes are on the crystal's structure and ground state.", "The ground state's band edges weren't searched for again with spin–orbit coupling, so its gap with that may be too wide."]}, "run_times": {"this_property": ["r²SCAN+rVV10 finite-difference Γ-point phonons with their ground state (28 atoms, 36 k-points, spin-polarised): 44 min on 16 vCPUs (Intel Xeon).", "r²SCAN+rVV10 single point with Berry-phase polarisation, 16 runs (28 atoms, 75 k-points, spin-polarised): 59 s to 4.4 min each on 16 vCPUs, summing to 39 min.", "HSE06 single point (28 atoms, 8 k-points, spin-polarised): 3.2 min on 16 vCPUs (Intel Xeon).", "HSE06 DFPT permittivity and Born charges with their ground state, unfinished (28 atoms, 8 k-points, spin-polarised): 10 h on 32 vCPUs (Intel Xeon).", "PBEsol+U single point, 2 runs (28 atoms, 18 k-points, spin-polarised): 29 to 44 s each on 4 vCPUs (AMD EPYC).", "PBEsol+U single point (28 atoms, 36 k-points, spin-polarised): 28 s on 16 vCPUs (Intel Xeon).", "PBEsol+U search for the lowest filling of the orbitals (28 atoms, 4 k-points, spin-polarised, light settings): 21 s on 4 vCPUs (AMD EPYC).", "PBEsol+U single point with band energies, 2 runs (28 atoms, 36 k-points, spin-polarised): 19 s (bands at 4 k-points) and 60 s (bands at 52 k-points) on 16 vCPUs (Intel Xeon).", "PBEsol+U DFPT permittivity and Born charges with their ground state (28 atoms, 36 k-points, further k-points of its own for the field's response, spin-polarised): 40 min on 16 vCPUs (Intel Xeon).", "Together these used 354 vCPU-hours."]}}